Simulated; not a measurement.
{"material": "amorphous Zr₅₈Al₄₂ oxide", "family": "optical oxide films and glasses", "design": {"base": "Al", "second": "Zr", "second_percent": 58, "third": null, "third_percent": 0, "fourth": null, "fourth_percent": 0}, "nominal_atomic_percent": {"Al": 15.05, "O": 64.16, "Zr": 20.79}, "method": "One cell of this glass, which learned potentials quenched from the melt and DFT then relaxed. One cell's values scatter about the glass's. Springs kept the hot anions from pairing. So fast a quench leaves more disorder than a real glass has, and the composition may really crystallise or unmix. VASP then calculated the cells in r²SCAN+rVV10 at one k-point, without spin. A cell counts as relaxed if no force is over 0.15 eV/Å. A learned potential proposes how the ions follow a strain or a field, and directions in which it slides are pinned. That can leave one cell's modulus a fifth too high. The moduli are Voigt's averages, an upper bound. Neighbours are counted within 1.32 times the cation's usual distance to its three nearest anions, and their means are over the cations. The mean bond length averages each kind of bond's median. The formation energy is from the elements' crystals and molecules, whose runs had their own cutoff and k-meshes, with no correction. The electrons' responses are plain r²SCAN's. The spectrum is of independent electrons on a finer mesh, with the empty bands raised by HSE06's shift. Tauc's line is fitted where α is 30,000 to 200,000 per cm, and no gap is given where it ends well below the cells' lowest transitions. The index is at 633 nm, from ε∞ in a finite field, with that spectrum's dispersion.", "check_against_measurements": {"summary": "Against measurements on dense films and bulk glasses of oxides and oxynitrides, this method's mean error, and its root-mean-square error in a change, were: density 1% low and 5% (45 cases); Young's modulus 18% low and 21% (29 cases); index 1% high and 3% (34 cases); dielectric constant κ 3% low and 37% (76 cases); Tauc gap 13% low and 23% (31 cases, and 1 with no value). Over amorphous materials of all sorts, they were 1% high and 2% for 50 bond lengths, and 1% high and 13% for 53 coordination numbers. No formation energy or thermal conductivity was compared.", "properties": {"density": {"bar": "met", "least_change_taken_as_resolved": "12%"}, "Young's modulus": {"bar": "missed, with an error in a change of 21% (23% among films), against a bar of 11% and 64% for predicting no change", "least_change_taken_as_resolved": "26%"}, "refractive index": {"bar": "missed, with an error in a change of 4.1% among films, against a bar of 3.5% and 19% for predicting no change", "least_change_taken_as_resolved": "7%"}, "dielectric constant κ": {"bar": "missed, with an error in a change of 37% (45% among films), against a bar of 15% and 90% for predicting no change", "least_change_taken_as_resolved": "57%"}, "Tauc gap": {"bar": "missed, with an error in a change of 23%, against a bar of 9% and 39% for predicting no change", "least_change_taken_as_resolved": "26%"}, "mean bond length": {"bar": "missed, with an error in a change of 2.7% among films, against a bar of 2% and 22% for predicting no change", "least_change_taken_as_resolved": "4%"}, "mean coordination number": {"bar": "missed, with an error in a change of 13% (15% among films), against a bar of 10% and 69% for predicting no change", "least_change_taken_as_resolved": "17%"}}}, "known_limit": "In the comparison with measurements, five of nine films with much La or Zr had a calculated κ of 1.6 to 1.8 times the measured one, though two of LaLuO₃ had a third too little. So a rise in κ that comes from adding either may not be real.", "atoms_in_the_cell": {"Al": 14, "O": 63, "Zr": 21}, "density_g_per_cm3": 4.839, "youngs_modulus_gpa": 159.075, "mean_coordination": 5.857, "mean_bond_length_angstrom": 2.051, "formation_energy_ev_per_atom": -3.509, "static_dielectric_constant": 20.247, "refractive_index": 2.044, "tauc_gap_ev": 5.351, "bulk_modulus_gpa": 122.465, "shear_modulus_gpa": 61.969, "electronic_dielectric_constant": 4.057, "hse06_gap_between_levels_at_gamma_ev": 5.076, "failures": [], "structure_from_the_learned_potential": {"cubic_cell_side_angstrom": 10.425, "positions_angstrom": {"Al": [[6.59, 3.066, 6.081], [8.618, 0.656, 1.407], [0.254, 5.026, 5.664], [2.222, 1.148, 2.183], [6.357, 5.821, 8.913], [3.642, 1.971, 5.667], [5.038, 8.193, 6.726], [3.85, 3.147, 1.764], [4.269, 7.385, 3.697], [9.393, 8.041, 1.001], [9.963, 7.916, 5.644], [0.086, 9.949, 3.285], [1.773, 7.614, 2.075], [10.021, 10.19, 9.031]], "O": [[8.305, 9.404, 1.614], [10.045, 6.35, 0.582], [4.666, 8.494, 4.984], [10.211, 7.091, 7.404], [9.414, 1.605, 5.526], [6.347, 9.492, 6.953], [6.584, 6.843, 4.218], [1.272, 8.458, 5.621], [4.856, 2.834, 6.642], [2.65, 2.144, 9.217], [4.28, 3.67, 0.177], [2.925, 3.424, 5.081], [2.478, 0.89, 6.366], [4.299, 0.815, 4.523], [0.131, 4.245, 7.236], [8.225, 8.013, 6.135], [1.746, 6.38, 8.939], [1.877, 5.647, 5.645], [1.297, 4.352, 10.227], [8.723, 10.082, 7.765], [6.801, 4.813, 1.194], [9.52, 9.37, 4.612], [1.066, 6.132, 2.787], [3.71, 4.578, 8.263], [9.275, 3.578, 9.349], [1.227, 0.879, 0.786], [0.079, 4.002, 4.15], [9.1, 0.989, 10.203], [7.346, 1.74, 7.23], [3.947, 1.308, 1.809], [2.132, 2.915, 2.396], [7.877, 4.601, 3.658], [7.422, 1.856, 1.982], [1.136, 9.348, 8.459], [3.464, 4.978, 1.931], [9.358, 3.584, 1.65], [8.401, 7.081, 2.251], [7.012, 2.007, 4.653], [6.437, 4.086, 8.888], [4.735, 0.856, 8.216], [3.473, 9.153, 7.119], [0.334, 1.384, 8.374], [2.877, 7.313, 0.752], [5.307, 7.182, 2.23], [5.014, 6.526, 9.829], [9.675, 0.997, 2.782], [5.895, 4.687, 5.474], [0.36, 8.681, 2.021], [6.525, 8.873, 9.531], [9.606, 6.278, 4.923], [5.611, 9.672, 1.839], [3.826, 6.835, 6.924], [6.347, 6.803, 7.343], [2.848, 8.295, 3.282], [1.69, 0.208, 3.575], [6.874, 10.008, 4.071], [8.133, 6.211, 9.054], [9.385, 8.65, 9.756], [6.314, 1.836, 10.009], [8.15, 4.025, 6.322], [4.026, 5.735, 4.181], [5.186, 3.2, 2.963], [3.612, 9.603, 9.877]], "Zr": [[2.248, 4.64, 3.565], [6.952, 8.428, 2.848], [6.566, 0.334, 8.68], [2.667, 0.284, 8.416], [0.709, 2.444, 10.132], [2.897, 9.665, 5.049], [9.559, 5.435, 2.499], [1.935, 7.66, 7.433], [8.042, 8.081, 8.202], [4.729, 8.382, 0.372], [4.673, 2.83, 8.863], [9.374, 2.602, 7.33], [3.166, 5.445, 10.221], [3.881, 4.93, 6.25], [8.832, 2.654, 3.72], [7.946, 0.007, 5.727], [7.572, 5.965, 5.662], [5.923, 5.099, 2.994], [10.274, 5.577, 9.12], [5.656, 1.062, 2.995], [7.6, 3.323, 0.218]]}}, "structure_relaxed_by_dft": {"cubic_cell_side_angstrom": 10.424, "positions_angstrom": {"Al": [[6.593, 3.067, 6.094], [8.587, 0.65, 1.424], [0.251, 4.996, 5.634], [2.232, 1.114, 2.152], [6.35, 5.832, 8.911], [3.645, 1.956, 5.678], [5.03, 8.19, 6.72], [3.848, 3.148, 1.741], [4.242, 7.365, 3.685], [9.377, 8.04, 1.012], [9.977, 7.901, 5.664], [0.094, 9.941, 3.286], [1.749, 7.599, 2.072], [10.021, 10.229, 9.075]], "O": [[8.273, 9.396, 1.613], [10.015, 6.352, 0.556], [4.678, 8.47, 4.965], [10.224, 7.117, 7.42], [9.423, 1.587, 5.533], [6.34, 9.491, 6.942], [6.643, 6.817, 4.222], [1.283, 8.445, 5.64], [4.85, 2.853, 6.628], [2.666, 2.17, 9.294], [4.347, 3.715, 0.189], [2.942, 3.391, 5.035], [2.454, 0.902, 6.376], [4.312, 0.793, 4.549], [0.144, 4.238, 7.21], [8.237, 8.049, 6.159], [1.75, 6.397, 8.945], [1.877, 5.596, 5.569], [1.294, 4.37, 10.213], [8.722, 10.112, 7.802], [6.884, 4.812, 1.198], [9.542, 9.348, 4.617], [1.034, 6.11, 2.756], [3.704, 4.594, 8.249], [9.272, 3.59, 9.324], [1.223, 0.811, 0.766], [0.073, 3.98, 4.123], [9.097, 1.029, 10.239], [7.347, 1.752, 7.237], [3.96, 1.311, 1.811], [2.1, 2.89, 2.31], [7.907, 4.562, 3.631], [7.407, 1.859, 1.978], [1.132, 9.381, 8.488], [3.414, 4.974, 1.912], [9.425, 3.524, 1.572], [8.406, 7.075, 2.261], [7.006, 2.027, 4.657], [6.446, 4.098, 8.866], [4.703, 0.896, 8.17], [3.482, 9.174, 7.118], [0.349, 1.417, 8.44], [2.874, 7.329, 0.759], [5.311, 7.157, 2.249], [5.017, 6.537, 9.834], [9.658, 0.973, 2.792], [5.916, 4.694, 5.486], [0.347, 8.676, 2.022], [6.521, 8.885, 9.534], [9.597, 6.263, 4.97], [5.589, 9.657, 1.877], [3.799, 6.838, 6.903], [6.333, 6.835, 7.352], [2.816, 8.27, 3.292], [1.701, 0.199, 3.566], [6.903, 10.019, 4.074], [8.129, 6.224, 9.027], [9.384, 8.675, 9.777], [6.301, 1.83, 9.989], [8.168, 4.014, 6.311], [4.039, 5.711, 4.162], [5.177, 3.211, 2.951], [3.646, 9.629, 9.861]], "Zr": [[2.227, 4.618, 3.545], [6.95, 8.416, 2.878], [6.519, 0.341, 8.654], [2.645, 0.338, 8.437], [0.658, 2.473, 10.255], [2.905, 9.658, 5.051], [9.535, 5.392, 2.433], [1.938, 7.707, 7.472], [8.045, 8.113, 8.23], [4.727, 8.395, 0.379], [4.645, 2.851, 8.864], [9.394, 2.592, 7.345], [3.16, 5.456, 10.225], [3.87, 4.924, 6.222], [8.837, 2.635, 3.75], [7.965, 10.397, 5.736], [7.576, 5.967, 5.709], [5.96, 5.094, 2.99], [10.277, 5.582, 9.095], [5.661, 1.076, 3.01], [7.604, 3.305, 0.177]]}}, "run_times": ["melt and quench on the learned potential PET-MAD-S 1.6 (with VASP's single points, to correct its pressure), 6 runs (98 to 103 atoms): 2,852 to 3,023 s each on 4 vCPUs (Intel Xeon).", "r²SCAN+rVV10 relaxation in VASP, 6 runs (98 to 103 atoms): 255 to 843 s each on 16 vCPUs (AMD EPYC, Intel Xeon).", "r²SCAN response to a field in VASP, 4 runs (98 to 103 atoms): 920 to 1,987 s each on 16 vCPUs (AMD EPYC, Intel Xeon).", "r²SCAN+rVV10 force constants in VASP, 4 runs (98 to 103 atoms): 438 to 1,345 s each on 16 vCPUs (AMD EPYC, Intel Xeon).", "r²SCAN+rVV10 elastic constants in VASP, 6 runs (98 to 103 atoms): 658 to 1,207 s each on 16 vCPUs (AMD EPYC, Intel Xeon).", "HSE06 levels in VASP, 4 runs (98 to 103 atoms): 160 to 249 s each on 16 vCPUs (AMD EPYC, Intel Xeon).", "r²SCAN optical spectrum in VASP, 4 runs (98 to 103 atoms): 467 to 632 s each on 16 vCPUs (AMD EPYC, Intel Xeon)."]}